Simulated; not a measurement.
{"formula": "RuAl3", "space_group": "Cmcm", "property": "Bader charges", "method": {"name": "r²SCAN, with Bader's analysis of the density", "program": "our DFT code", "known_error": "In our tests on over 100 crystals, our DFT code's and VASP's mean charges of an element differed by 0.01 e in the median, and by about 0.3 e at most, in perchlorates, where our DFT code's match a calculation with all the electrons."}, "notes": ["Sites are numbered by element in the order of the structure's list, and are given only where an element's atoms differ by 0.05 e or more.", "A Bader charge is not an oxidation state: in a salt it's usually smaller, and in an alloy it also counts how the atoms share the space.", "Our own script averages the atoms' charges, and gives any maximum of the density on a bond between two like atoms of a non-metal or metalloid to those atoms.", "Electrons between the atoms, as in an electride, count as an atom's unless the density has a maximum there."], "caution": "The crystal's structure or ground state is in some doubt; see the notes after the results.", "values": {"mean_charges_e": {"Ru": -4.16, "Al": 1.39}, "charges_of_unlike_sites_e": {"Al1": 1.52, "Al2": 1.32}, "mean_basin_volumes_Å3": {"Ru": 32.1, "Al": 9.3}}, "structure": {"cell": {"a": 3.06, "b": 9.415, "c": 8.31}, "sites": [["Ru", "4c", 0, 0.2421, 0.25], ["Al", "4c", 0, 0.9616, 0.25], ["Al", "8f", 0, 0.361, 0.5375]], "relaxed_in": "r²SCAN", "starting_structure": "a calculated one from the Alexandria database"}, "ground_state": {"method": "r²SCAN", "program": "our DFT code", "energy_above_hull_meV_per_atom": 80, "magnetic_order": "none"}, "notes_on_the_results": {"notes": ["The remaining notes are on the crystal's structure and ground state.", "Learned potentials relaxed some other structures of this formula and put them higher, and DFT didn't calculate them, so one may still be lower."]}, "run_times": {"this_property": ["Our DFT code, r²SCAN single point with Bader charges (8 atoms, 800 k-points): 26 s on 4 vCPUs (AMD EPYC)."]}}